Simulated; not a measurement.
{"formula": "MnP2O6", "space_group": "C2/c", "property": "refractive index and optical absorption", "method": {"name": "r²SCAN+U by independent particles, moved to HSE06's gap, without excitons, local fields, phonons or spin–orbit coupling", "program": "dft", "known_error": "We have no test on magnets, and in our tests on 54 other crystals with direct gaps over 1.2 eV, it missed the refractive index measured below the gap by 3% on average."}, "notes": ["In a magnet one shift for all transitions is crude, and those within an ion's own shell, which colour many such crystals, are missing.", "The onsets share the error of HSE06's gap. We have no test on such salts of divalent manganese, and in our tests on ten ionic halides without moments, to which it gave 4 to 6 eV, HSE06 was 1.1 to 2.6 eV narrower than the measured band gap.", "The remaining notes are on the crystal's structure and ground state.", "A crystal with this formula and space group has been made, but this one began from another, predicted structure, and needn't have the same arrangement of atoms.", "In our tests on oxides of divalent Mn or Ni, the gap in r²SCAN with a U was mostly too narrow, by up to 1.8 eV.", "r²SCAN+U can choose the wrong magnetic order, or give one to a crystal that really has none."], "values": {"refractive_index_at_long_wavelengths": 1.63, "electronic_permittivity": 2.66, "refractive_index_at_589_nm": 1.64, "refractive_index_at_589_nm_by_polarisation": {"at 4° from c": 1.62, "along b": 1.65, "nearly perpendicular to the bc plane": 1.66}, "birefringence_at_long_wavelengths": 0.045, "birefringence_at_589_nm": 0.047, "abbe_number": 73, "onset_of_direct_absorption_at_1_per_μm_eV": 6.39, "onset_above_band_gap_eV": 0.64, "onset_of_direct_absorption_at_10_per_μm_eV": 8.31, "direct_absorption_at_589_nm_per_μm": 0, "efficiency_of_an_ideal_solar_cell_0.5_μm_thick_by_direct_absorption_percent": 0.0}, "measured": ["Measured on Mn(PO3)2 (amorphous): refractive index 1.577 (at 546.06 nm, melt-quenched glass)."], "structure": {"cell": {"a": 10.005, "b": 9.15, "c": 4.985, "beta": 106.95}, "sites": [["Mn", "4e", 0, 0.122, 0.25], ["P", "8f", 0.2146, 0.4128, 0.2371], ["O", "8f", 0.1293, 0.0707, 0.6691], ["O", "8f", 0.1508, 0.4964, 0.4551], ["O", "8f", 0.1531, 0.2643, 0.1956]], "relaxed_in": "r²SCAN+U (U = 1.7 eV on Mn)", "starting_structure": "a calculated one from the Alexandria database"}, "ground_state": {"method": "r²SCAN+U", "program": "dft", "energy_above_hull_meV_per_atom": 0, "magnetic_order": "antiferromagnetic"}, "notes_on_the_results": {"notes": ["Every transition is moved up by 1.07 eV, which makes the least direct gap 5.76 eV, as in HSE06. The band gap in HSE06 is 5.74 eV, and without phonons nothing is absorbed between the two.", "The transition across r²SCAN+U's least direct gap is forbidden or nearly so: its Kane energy 2|p|²/m is under 0.01 eV. The first transition at that point whose mean Kane energy is 1 eV or more lies 2.66 eV higher.", "Direct absorption that is under 1 per μm, but can still matter in a thick piece, begins at the least direct gap of 5.76 eV.", "Some polarisation reaches 1 per μm at 6.37 eV, and at 6.88 eV all of them do, a spread of 0.51 eV. The first polarisation lies along a and the last along b, 90° apart. In between, the strongest absorption falls back to 1.9 per μm, at 6.85 eV.", "Up to 13 eV, the mean ε₂, smoothed, has peaks of 0.39 at 7.7 eV and 3.0 at 12.3 eV."]}, "run_times": {"this_property": ["HSE06 single point with band energies (36 atoms, 12 k-points, bands at 8 k-points, spin-polarised): 81 s on 16 vCPUs (AMD EPYC).", "r²SCAN+U single point with independent-particle optics, 2 runs (36 atoms, 96 k-points, spin-polarised): 48 s (1 k-point for the optics, 84 empty bands) and 44 min (118 empty bands) on 16 vCPUs (AMD EPYC).", "Together these used 12 vCPU-hours."]}}